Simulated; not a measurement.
{"title": "Selective deposition: MoO₂Cl₂ [dichlorodioxomolybdenum] on a layer of the inhibitor SiMe(NMe₂)₃ [tris(dimethylamino)(methyl)silane] on amorphous Al₂O₃ with 7.2 OH per nm²", "layer": {"each_molecule_binds_by": "SiMe(NMe₂)₃ + H* → SiC₅H₁₅N₂* + C₂H₇N", "molecules_in_the_full_cell": 2, "molecules_per_nm2": 1.8, "note": "The layer is taken as given here, whether or not it would form and last at a process's temperature."}, "notation": "A star marks what is bound to the surface, and an inhibitor's group is written as its formula in square brackets.", "series": [{"series": "Selective deposition: MoO₂Cl₂ [dichlorodioxomolybdenum] on a layer of SiMe(NMe₂)₃ [tris(dimethylamino)(methyl)silane] on each surface", "what_changes": "the surface"}, {"series": "Selective deposition: each precursor on a layer of SiMe(NMe₂)₃ [tris(dimethylamino)(methyl)silane] on amorphous Al₂O₃ with 7.2 OH per nm²", "what_changes": "the precursor"}, {"series": "Selective deposition: MoO₂Cl₂ [dichlorodioxomolybdenum] on a layer of each inhibitor on amorphous Al₂O₃ with 7.2 OH per nm²", "what_changes": "the inhibitor"}], "method": {"slab": "The slab was cut from a glass that the learned potential PET-MAD-S 1.6 quenched from the melt, and that r²SCAN+rVV10 relaxed to zero stress. Its lower part is held, and carries three split water molecules. That potential placed the water, and annealed the slab, and r²SCAN+rVV10 then chose among several forms. Learned potentials proposed the layer's packing. For this record DFT relaxed all but the 52 held atoms of the slab's 155 (Al₃₆Si₂C₁₀H₄₂N₄O₆₁), in a periodic cell of 10.36 by 10.70 Å at 90° (1.11 nm²) that is 30 Å high. Those atoms and that height are the full layer's.", "dft": "Plane-wave PAW DFT, with a cutoff of 540 eV (around which the plane waves fade out), the Γ point alone, Gaussian smearing of 0.01 eV and a dipole correction. Each gas is one molecule in a box, at the same cutoff. Structures were converged on r²SCAN+rVV10's own forces, to 0.05 eV/Å, or at worst 0.1, unless a doubt says otherwise, by our optimiser, in which a learned potential only chooses the next point. Each energy is then a single point with a search for lower electronic states, magnetic ones included. The values in HSE06-D3(BJ), optB88-vdW and rev-vdW-DF2 are such single points on r²SCAN+rVV10's structures, and not those methods' own minima or saddles.", "search": "The structures were proposed by the potential PET-MAD (PET-MAD-S 1.6, learned from r²SCAN without spin), with D3(BJ) added. For binding, the whole precursor was dropped on the layer from up to 32 starts, and the lowest were briefly annealed with the layer. A reaction's own start counts as bound too, unless the potential's way in to it has a hump that would hinder it. A lower start behind such a hump is noted, or listed as a reaction if it binds by over 1.8 eV. Each search's energies count from the lowest, in DFT, of a few forms of the layer alone, among them any lower one that it had itself made. These reactions were searched, unless a note says otherwise: up to three sorts with the face itself, at the roomiest places that the layer leaves, and the likeliest of a few sorts of attack on the inhibitor. For each, the precursor was lowered into the layer from up to 32 starts, held with its bonds half made, and annealed. The lowest structures were climbed to saddles, or scanned along those bonds. Where the top was low, the precursor was also drawn back out by stages, to look for a higher point on its way in. DFT then converged the best path's top and its products, but didn't follow the path between them. A saddle has a negative curvature in DFT along the reacting bonds, and may have soft unstable motions besides. Where none was reached, the top is a structure that springs held, without the springs' energy, which can lie above or below the true saddle. Where the way in has a top too, the values are for the one whose free energy at 500 K is estimated to be higher, and each rate takes whichever is higher by its own method and temperature. A second learned potential also annealed some of the best structures, and its structure is used where DFT found that clearly lower. A lower pose or path, or another reaction altogether, may exist.", "warnings": "The optimiser's points go through the program's interface for dynamics, which can warn of a trajectory's energy whenever the search jumps to an unrelated structure. A real change of electronic state at a given structure shows against its single point, and is then listed as a doubt.", "states": "All of these are r²SCAN+rVV10's, unless a key names another method. An atom's number is its place in the cell, and a bonded neighbour is any atom within about 1.3 times the sum of the covalent radii, which at a saddle can be a mere contact. Energies count from the surface before the step, with any arriving gas far away. A slab's gap and edges are those of the whole thin slab at its k-points, surface states and underside included, so they aren't the material's own. The dipole is the whole cell's, and is positive where its positive end is on top. The room above a site is the mean distance to the inhibitors' nearest heavy atom from points 1.5, 3 and 4.5 Å above it, each counted up to 6 Å. Positions are those of the precursor and the atoms that hold it, with the vacuum along +z.", "rates": "Rates are by transition-state theory, from each named method's energies on r²SCAN+rVV10's structures, with a value for each temperature. The spread is the range of the methods' logarithms. rev-vdW-DF2 and optB88-vdW are close kin, so their agreement shows little. Gases are ideal, with their translation, rigid rotation, symmetry number and spin. Calculated vibrations are r²SCAN+rVV10's harmonic ones, of the whole molecule and of the surface's light atoms that it engages. A small imaginary one counts as real, and any under 50 cm⁻¹ is raised to that. Estimated vibrations come from a rule of ours, which turns a gas's rigid motions into soft vibrations and is fitted to calculated ones, so their prefactors are only typical ones. On 919 calculated states, most of them outside that fit, it misses the free energy's thermal part by 12% on average (about 13-fold in a rate at 280 °C), and by far more with bulky ligands, so it's shifted to match a like calculated state where there is one. Every site is taken to cover 0.2 nm², to match the calculated one, to ignore its neighbours and to trap each molecule that strikes it while it's empty. Desorption follows from that by detailed balance. “At once” marks a constant over kT/h, about 10¹³ s⁻¹, where this theory fails and no spread is given. A reaction's rate is how fast an unreacted site is converted for good, if that were its only reaction. A product can fall back until its by-product leaves, or until a further step uses it up, which is assumed to take a second. Only the time that a site spends unreacted is counted, so a rate can exceed that step's. The rate includes the wait for a molecule, so it can't exceed the collisions, and methods that all reach that limit may still differ on the barrier. Tunnelling, other conformers and a weakly bound molecule's free gliding are left out, so the spread isn't the whole error. These are single steps on an ideal face, and not rates of growth."}, "known_errors": ["This method's transition states missed our check against measurements: r²SCAN+rVV10 put 18 of 19, mostly of small molecules on silicon and metals, lower against the gas than experiments do, and was off by 0.38 eV on average (76% of their mean size, or 3.7 decades in a rate at 250 °C), and rev-vdW-DF2 by 0.30 eV (59%). A second check judged r²SCAN+rVV10's mean errors by pass marks that we fixed beforehand. Its measurements are mostly of small molecules, and its desorptions mostly of weakly bound ones, near 200 K. The 55 free-energy barriers to desorption from metals were 22% off, mostly too high, which passes, but is no better than guessing one value for all (rev-vdW-DF2 was 30% off, mostly too low, and misses). Without Au and Ag r²SCAN+rVV10's error is 32%, which would miss. The 31 on bare oxides and graphite were 18% off, which passes (rev-vdW-DF2 was 29% off, and misses). The 20 prefactors of desorption were 1.5 decades off, mostly too high, which only just passes, but is no better than guessing one value for all. The 16 free-energy barriers to a first reaction on metals were 26% off, mostly too low, which misses (rev-vdW-DF2 was 26% off, mostly too low, and misses). The 14 free-energy barriers to a layer's decomposition on metals were 51% off, mostly too high, which misses, and is no better than guessing one value for all (rev-vdW-DF2 was 50% off, and misses). The worst was four times too high, in a perfect layer that left its fragments no free site, and 3 more layers gave no value. The 10 chances that a precursor reacts at a collision were 4.2 decades off, too high in 8, which misses, and is no better than guessing one value for all (rev-vdW-DF2 was 4.0 decades off, too high in 8, and misses). About half of those references are our estimates from the dose that saturates a face, whereas the calculation is for its best site. The 12 chances that H₂ or CH₄ reacts at a collision with a metal were 1.6 decades off, too high in 12, which passes (rev-vdW-DF2 was 1.0 decades off, too high in 10, and passes). The 43 full layers' densities were 27% off, which misses. On metals the outcome was right for 42 of 43 molecules that react on heating, and 18 of 27 that leave whole, which misses. Another 5 of its slowest cases hadn't ended. No rate was checked for a precursor of Mo, Ru or Hf, on a native oxide, or for any precursor on a layer.", "The layer is one packing in a small periodic cell, on an ideal slab, and a missing molecule repeats in every cell. A real layer has a range of gaps, and boundaries and dirt, and can spread aside to make room. A co-reactant can also change it, as by hydrolysing a silane's remaining ligands. So these numbers don't say whether a real film grows. No barrier in a layer has been checked against a measurement.", "Forty cases on layers were searched again, from another seed and with twice the effort. In r²SCAN+rVV10, 76 bound states moved by 0.06 eV on average (5% of the binding), and three were lower by 0.2 to 0.9 eV. 126 reactions' tops moved by 0.15 eV (13% of their mean distance from the gas's level): 12 were lower by 0.2 to 1.3 eV, and 14 higher by 0.2 to 1.0. So the fastest rate at 250 °C moved over a hundredfold on 17 of 75 faces. Both searches share their potentials and their rules for sites, and can miss the same path.", "Outside the rates, energies are electronic ones, extrapolated to no smearing, with no zero-point, thermal or entropy terms and no spin–orbit coupling. They hold for this slab and coverage, and the slab's size wasn't varied for this case.", "These are calculated steps on ideal slabs, and no forecast of whether or where a film grows, even where the methods agree. A rule that we built on such steps called 22 of 50 published cases of selective deposition rightly (44%), where always saying “no selectivity” gets 25.", "The Al₂O₃ slab isn't in its lowest form. The values here count from the slab as it was prepared, unless they say otherwise."], "doubts": ["This is one patch of 1.1 nm² of one glass, whose sites differ from each other and from other patches'."], "on_the_full_layer": {"the_layer_alone": {"room_above_the_roomiest_site_Å": 3.6, "gap_eV": {"r²SCAN+rVV10": 2.97, "HSE06-D3(BJ)": 3.85}, "band_edges_from_the_vacuum_eV": {"r²SCAN+rVV10": {"highest_filled": -4.72, "lowest_empty": -1.75}, "HSE06-D3(BJ)": {"highest_filled": -5.36, "lowest_empty": -1.52}}, "dipole_e_Å": -0.01}, "binding": {"value": {"quantity": "adsorption energy of the whole precursor, which is negative where it binds", "eV": {"r²SCAN+rVV10": -1.28, "HSE06-D3(BJ)": -1.27, "optB88-vdW": -1.28, "rev-vdW-DF2": -1.04}, "agreement": "The slab's 4 methods with dispersion agree on the sign, and span 0.24 eV, or 19% of r²SCAN+rVV10's value."}, "held_by": "bonding of its Mo to an inhibitor's N, hydrogen bonding of its O to the face's H and hydrogen bonding of its Cl to the face's H", "shortest_distances_Å": {"its O to the face's H": 1.77, "its Mo to an inhibitor's N": 2.28}, "height_of_its_Mo_above_the_undisturbed_layer's_highest_heavy_atom_Å": -1.2, "bader_charge_of_the_bound_molecule_e": -0.32}, "reactions": [{"sort": "exchange of its Cl with the face's O–H", "equation": "O–H* + MoO₂Cl₂ → O–MoO₂Cl* + HCl", "outcome": "DFT converged a saddle, which in the learned potential leads from the whole precursor to the products. On the way in between the inhibitors, the potential found no hump that lay above both its own top of the reaction and a level 1.1 eV under the gas.", "values": [{"quantity": "energy of the saddle, from the layer and the gas apart", "eV": {"r²SCAN+rVV10": -0.14, "HSE06-D3(BJ)": -0.13, "optB88-vdW": -0.12, "rev-vdW-DF2": 0.13}, "agreement": "The slab's 4 methods with dispersion disagree on the sign, and span 0.27 eV, or 193% of r²SCAN+rVV10's value."}, {"quantity": "barrier, from the bound precursor to the saddle", "eV": {"r²SCAN+rVV10": 1.14, "HSE06-D3(BJ)": 1.14, "optB88-vdW": 1.16, "rev-vdW-DF2": 1.17}, "agreement": "The slab's 4 methods with dispersion span 0.03 eV, or 3% of r²SCAN+rVV10's value."}, {"quantity": "reaction energy with all the products on the surface, from the layer and the gas apart", "eV": {"r²SCAN+rVV10": -0.54, "HSE06-D3(BJ)": -0.53, "optB88-vdW": -0.54, "rev-vdW-DF2": -0.26}, "agreement": "The slab's 4 methods with dispersion agree on the sign, and span 0.28 eV, or 52% of r²SCAN+rVV10's value."}, {"quantity": "reaction energy with its last product in the gas, from the layer and the gas apart", "eV": {"r²SCAN+rVV10": -0.17, "HSE06-D3(BJ)": -0.3, "optB88-vdW": -0.18, "rev-vdW-DF2": 0.0}, "agreement": "The slab's 4 methods with dispersion span 0.30 eV, or 176% of r²SCAN+rVV10's value."}], "states": [{"state": "the reaction's top", "energy_eV": -0.14, "lengths_Å": {"H104–Cl159": 1.45, "Mo156–O103": 1.92, "O103–H104": 1.34, "Mo156–Cl159": 2.82}, "height_of_its_Mo_above_the_undisturbed_layer's_highest_heavy_atom_Å": -1.4, "other_changes_among_the_surface's_own_bonds": "O74–Al83 and O85–H109 parted", "bonded_neighbours_Å": {"O103": "Al84 1.80, Mo156 1.92", "H104": "Cl159 1.45", "Mo156": "O158 1.68, O157 1.69, O103 1.92, Cl160 2.29, Cl159 2.82", "Cl159": "H104 1.45, Mo156 2.82"}, "bader_charges_e": {"O103": -1.31, "H104": 0.5, "Mo156": 2.57, "Cl159": -0.54}, "gap_eV": {"r²SCAN+rVV10": 1.68, "HSE06-D3(BJ)": 2.7}, "dipole_e_Å": 0.13}, {"state": "the products on the surface", "energy_eV": -0.54, "lengths_Å": {"H104–Cl159": 1.34, "Mo156–O103": 1.83, "O103–H104": 2.61, "Mo156–Cl159": 3.03}, "height_of_its_Mo_above_the_undisturbed_layer's_highest_heavy_atom_Å": -1.4, "other_changes_among_the_surface's_own_bonds": "O74–Al83 and O85–H109 parted", "bonded_neighbours_Å": {"O103": "Al84 1.78, Mo156 1.83", "H104": "Cl159 1.34", "Mo156": "O158 1.69, O157 1.70, O103 1.83, Cl160 2.31", "Cl159": "H104 1.34"}, "bader_charges_e": {"O103": -1.28, "H104": 0.41, "Mo156": 2.58, "Cl159": -0.43}, "gap_eV": {"r²SCAN+rVV10": 2.12, "HSE06-D3(BJ)": 3.11}, "dipole_e_Å": 0.02}, {"state": "the surface without what leaves", "energy_eV": -0.17, "lengths_Å": {"Mo156–O103": 1.83}, "height_of_its_Mo_above_the_undisturbed_layer's_highest_heavy_atom_Å": -1.2, "bonded_neighbours_Å": {"O103": "Al84 1.77, Mo156 1.83", "Mo156": "O158 1.68, O157 1.69, O103 1.83, Cl160 2.28"}, "bader_charges_e": {"O103": -1.28, "Mo156": 2.58}, "gap_eV": {"r²SCAN+rVV10": 1.94, "HSE06-D3(BJ)": 2.92}, "dipole_e_Å": -0.25}], "positions_Å": {"the reaction's top": "Al84 7.95 10.72 15.45; O103 8.28 9.73 16.92; H104 7.51 8.62 17.00; Mo156 7.85 10.18 18.74; O157 6.47 11.15 18.72; O158 9.09 11.24 19.12; Cl159 6.56 7.86 17.78; Cl160 7.83 8.95 20.68"}, "notes_on_the_results": {"doubts": ["Bonds that the equation doesn't show have changed in the reaction's top (H109–N148 formed), and its energy includes that.", "Bonds that the equation doesn't show have changed in the products on the surface (H109–N148 formed), and its energy includes that."]}}, {"sort": "an attack across the Si–O bond that anchors the inhibitor", "equation": "O–[C₅H₁₅N₂Si]* + MoO₂Cl₂ → O–MoOCl₂(O[C₅H₁₅N₂Si])*", "outcome": "DFT converged a saddle, which in the learned potential leads from the whole precursor to the products. On the way in between the inhibitors, the potential found no hump that lay above both its own top of the reaction and a level 1.1 eV under the gas.", "values": [{"quantity": "energy of the saddle, from the layer and the gas apart", "eV": {"r²SCAN+rVV10": 0.02, "HSE06-D3(BJ)": 0.16, "optB88-vdW": -0.04, "rev-vdW-DF2": 0.17}, "agreement": "The slab's 4 methods with dispersion disagree on the sign, and span 0.21 eV."}, {"quantity": "barrier, from the bound precursor to the saddle", "eV": {"r²SCAN+rVV10": 1.29, "HSE06-D3(BJ)": 1.43, "optB88-vdW": 1.25, "rev-vdW-DF2": 1.21}, "agreement": "The slab's 4 methods with dispersion span 0.22 eV, or 17% of r²SCAN+rVV10's value."}, {"quantity": "reaction energy with all the products on the surface, from the layer and the gas apart", "eV": {"r²SCAN+rVV10": -0.77, "HSE06-D3(BJ)": -0.78, "optB88-vdW": -0.77, "rev-vdW-DF2": -0.55}, "agreement": "The slab's 4 methods with dispersion agree on the sign, and span 0.23 eV, or 30% of r²SCAN+rVV10's value."}], "states": [{"state": "the reaction's top", "energy_eV": 0.02, "lengths_Å": {"Si133–O157": 1.94, "Mo156–O108": 2.01, "Si133–O108": 1.76}, "height_of_its_Mo_above_the_undisturbed_layer's_highest_heavy_atom_Å": -2.0, "other_changes_among_the_surface's_own_bonds": "O85–H109 parted", "bonded_neighbours_Å": {"O108": "Si133 1.76, Mo156 2.01, Al73 2.09", "Si133": "O108 1.76, O157 1.94, N139 1.78, N148 1.83, C134 1.88", "Mo156": "O158 1.68, O157 1.79, O108 2.01, Cl160 2.32, Cl159 2.33", "O157": "Mo156 1.79, Si133 1.94"}, "bader_charges_e": {"O108": -1.46, "Si133": 3.14, "Mo156": 2.54, "O157": -1.11}, "gap_eV": {"r²SCAN+rVV10": 0.43, "HSE06-D3(BJ)": 0.91}, "dipole_e_Å": 0.22}, {"state": "the products on the surface", "energy_eV": -0.77, "lengths_Å": {"Si133–O157": 1.67, "Mo156–O108": 1.79, "Si133–O108": 2.94}, "height_of_its_Mo_above_the_undisturbed_layer's_highest_heavy_atom_Å": -2.0, "bonded_neighbours_Å": {"O108": "Mo156 1.79, Al73 1.87", "Si133": "O157 1.67, N139 1.71, N148 1.75, C134 1.87", "Mo156": "O158 1.68, O108 1.79, O157 1.88, Cl159 2.36, Cl160 2.37", "O157": "Si133 1.67, Mo156 1.88"}, "bader_charges_e": {"O108": -1.15, "Si133": 3.16, "Mo156": 2.62, "O157": -1.34}, "gap_eV": {"r²SCAN+rVV10": 0.64, "HSE06-D3(BJ)": 1.54}, "dipole_e_Å": -0.22}], "notes_on_the_results": {"doubts": ["Bonds that the equation doesn't show have changed in the reaction's top (H109–N148 formed), and its energy includes that."]}}], "rates": {"celsius": [250, 400, 550], "gas_pressure_Pa": 10, "log10_collisions_with_a_site_per_second": [4.2, 4.2, 4.1], "the_whole_molecule": {"vibrations": "estimated", "entropy_of_adsorption_J_per_mol_K_at_400_C_and_1_bar": -193, "desorption": {"log10_prefactor_per_second_at_400_C": 18.0, "arrhenius_activation_energy_eV_at_400_C": {"r²SCAN+rVV10": 1.23, "rev-vdW-DF2": 0.99, "optB88-vdW": 1.24, "HSE06-D3(BJ)": 1.22}, "log10_rate_constant_per_second": {"r²SCAN+rVV10": [6.1, 8.8, 10.5], "rev-vdW-DF2": [8.5, 10.6, 11.9], "optB88-vdW": [6.1, 8.8, 10.4], "HSE06-D3(BJ)": [6.2, 8.9, 10.5], "spread": [2.4, 1.8, 1.5]}}, "log10_share_of_sites_taken_if_it_did_not_react": {"r²SCAN+rVV10": [-1.9, -4.6, -6.3], "rev-vdW-DF2": [-4.2, -6.5, -7.8], "optB88-vdW": [-1.9, -4.6, -6.3], "HSE06-D3(BJ)": [-2.0, -4.7, -6.4], "spread": [2.3, 1.9, 1.5]}}, "reactions": [{"equation": "O–H* + MoO₂Cl₂ → O–MoO₂Cl* + HCl", "vibrations": "calculated and estimated", "over_its_transition_state_from_the_bound_molecule": {"log10_prefactor_per_second_at_400_C": 13.2, "arrhenius_activation_energy_eV_at_400_C": {"r²SCAN+rVV10": 1.14, "rev-vdW-DF2": 1.17, "optB88-vdW": 1.17, "HSE06-D3(BJ)": 1.14}, "log10_rate_constant_per_second": {"r²SCAN+rVV10": [2.2, 4.7, 6.2], "rev-vdW-DF2": [1.9, 4.4, 6.0], "optB88-vdW": [2.0, 4.5, 6.1], "HSE06-D3(BJ)": [2.2, 4.7, 6.2], "spread": [0.3, 0.3, 0.2]}}, "log10_reverse_rate_constant_per_second": {"r²SCAN+rVV10": [9.0, 9.9, 10.5], "rev-vdW-DF2": [9.0, 9.9, 10.5], "optB88-vdW": [8.7, 9.7, 10.4], "HSE06-D3(BJ)": [8.9, 9.8, 10.5], "spread": [0.3, 0.2, 0.1]}, "desorption_of_its_by_product": {"log10_rate_constant_per_second": {"r²SCAN+rVV10": [12.8, "at once", "at once"], "rev-vdW-DF2": ["at once", "at once", "at once"], "optB88-vdW": [12.9, "at once", "at once"], "HSE06-D3(BJ)": ["at once", "at once", "at once"]}}, "log10_chance_that_a_colliding_molecule_reacts_before_it_leaves": {"r²SCAN+rVV10": [-3.9, -4.1, -4.2], "rev-vdW-DF2": [-6.5, -6.2, -5.9], "optB88-vdW": [-4.1, -4.3, -4.4], "HSE06-D3(BJ)": [-4.0, -4.2, -4.3], "spread": [2.6, 2.1, 1.7]}, "log10_rate_per_site_per_second_if_it_were_the_only_reaction": {"r²SCAN+rVV10": [0.3, 0.0, -0.1], "rev-vdW-DF2": [-2.3, -2.0, -1.8], "optB88-vdW": [0.1, -0.1, -0.3], "HSE06-D3(BJ)": [0.2, -0.1, -0.2], "spread": [2.6, 2.0, 1.7]}}, {"equation": "O–[C₅H₁₅N₂Si]* + MoO₂Cl₂ → O–MoOCl₂(O[C₅H₁₅N₂Si])*, where the inhibitor's group is in square brackets", "note": "By r²SCAN+rVV10 at 250 °C its product mostly falls back, so its rate rests on the assumed further step, and would be higher if that is quicker.", "vibrations": "estimated", "over_its_transition_state_from_the_bound_molecule": {"log10_prefactor_per_second_at_400_C": 13.2, "log10_rate_constant_per_second": {"r²SCAN+rVV10": [0.2, 3.1, 4.9], "rev-vdW-DF2": [1.0, 3.8, 5.5], "optB88-vdW": [0.7, 3.4, 5.2], "HSE06-D3(BJ)": [-1.1, 2.1, 4.1], "spread": [2.1, 1.7, 1.4]}}, "log10_rate_per_site_per_second_if_it_were_the_only_reaction": {"r²SCAN+rVV10": [-6.9, -8.5, -9.5], "rev-vdW-DF2": [-9.0, -10.1, -10.8], "optB88-vdW": [-6.8, -8.4, -9.5], "HSE06-D3(BJ)": [-6.7, -8.4, -9.4], "spread": [2.3, 1.7, 1.4]}}]}}, "on_the_layer_with_one_molecule_missing": {"the_layer_alone": {"room_above_the_roomiest_site_Å": 5.0, "gap_eV": {"r²SCAN+rVV10": 3.16, "HSE06-D3(BJ)": 4.05}, "band_edges_from_the_vacuum_eV": {"r²SCAN+rVV10": {"highest_filled": -5.0, "lowest_empty": -1.84}, "HSE06-D3(BJ)": {"highest_filled": -5.66, "lowest_empty": -1.62}}, "dipole_e_Å": -0.06}, "binding": {"value": {"quantity": "adsorption energy of the whole precursor, which is negative where it binds", "eV": {"r²SCAN+rVV10": -1.53, "HSE06-D3(BJ)": -1.54, "optB88-vdW": -1.48, "rev-vdW-DF2": -1.23}, "agreement": "The slab's 4 methods with dispersion agree on the sign, and span 0.31 eV, or 20% of r²SCAN+rVV10's value."}, "held_by": "bonding of its O to the face's Al and bonding of its Mo to the face's O", "shortest_distances_Å": {"its Mo to the face's O": 2.19, "its O to the face's Al": 1.98}, "height_of_its_Mo_above_the_undisturbed_layer's_highest_heavy_atom_Å": -1.8, "bader_charge_of_the_bound_molecule_e": -0.22}, "reactions": [{"sort": "exchange of its Cl with the face's O–H", "equation": "O–H* + MoO₂Cl₂ → O–MoO₂Cl* + HCl", "outcome": "DFT converged a saddle, which in the learned potential leads from the whole precursor to the products. On the way in between the inhibitors, the potential found no hump that lay above both its own top of the reaction and a level 1.1 eV under the gas.", "values": [{"quantity": "energy of the saddle, from the layer and the gas apart", "eV": {"r²SCAN+rVV10": -0.98, "HSE06-D3(BJ)": -1.06, "optB88-vdW": -1.06, "rev-vdW-DF2": -0.85}, "agreement": "The slab's 4 methods with dispersion agree on the sign, and span 0.21 eV, or 21% of r²SCAN+rVV10's value."}, {"quantity": "barrier, from the bound precursor to the saddle", "eV": {"r²SCAN+rVV10": 0.55, "HSE06-D3(BJ)": 0.48, "optB88-vdW": 0.42, "rev-vdW-DF2": 0.38}, "agreement": "The slab's 4 methods with dispersion span 0.17 eV, or 31% of r²SCAN+rVV10's value."}, {"quantity": "reaction energy with all the products on the surface, from the layer and the gas apart", "eV": {"r²SCAN+rVV10": -1.51, "HSE06-D3(BJ)": -1.62, "optB88-vdW": -1.64, "rev-vdW-DF2": -1.41}, "agreement": "The slab's 4 methods with dispersion agree on the sign, and span 0.23 eV, or 15% of r²SCAN+rVV10's value."}, {"quantity": "reaction energy with its last product in the gas, from the layer and the gas apart", "eV": {"r²SCAN+rVV10": -0.78, "HSE06-D3(BJ)": -0.91, "optB88-vdW": -0.82, "rev-vdW-DF2": -0.7}, "agreement": "The slab's 4 methods with dispersion agree on the sign, and span 0.21 eV, or 27% of r²SCAN+rVV10's value."}], "states": [{"state": "the reaction's top", "energy_eV": -0.98, "lengths_Å": {"H107–Cl137": 1.52, "Mo134–O106": 1.9, "O106–H107": 1.25, "Mo134–Cl137": 3.03}, "height_of_its_Mo_above_the_undisturbed_layer's_highest_heavy_atom_Å": -1.1, "other_changes_among_the_surface's_own_bonds": "O74–Al83 and O85–H110 parted", "bonded_neighbours_Å": {"O106": "H107 1.25, Al75 1.85, Mo134 1.90", "H107": "O106 1.25, Cl137 1.52", "Mo134": "O135 1.68, O136 1.70, O106 1.90, Cl138 2.27", "Cl137": "H107 1.52"}, "bader_charges_e": {"O106": -1.27, "H107": 0.52, "Mo134": 2.58, "Cl137": -0.61}, "gap_eV": {"r²SCAN+rVV10": 1.92, "HSE06-D3(BJ)": 2.92}, "dipole_e_Å": -0.06}, {"state": "the products on the surface", "energy_eV": -1.51, "lengths_Å": {"H107–Cl137": 1.33, "Mo134–O106": 1.8, "O106–H107": 3.59, "Mo134–Cl137": 3.98}, "height_of_its_Mo_above_the_undisturbed_layer's_highest_heavy_atom_Å": -1.0, "other_changes_among_the_surface's_own_bonds": "O74–Al83 and O85–H110 parted", "bonded_neighbours_Å": {"O106": "Mo134 1.80, Al75 1.80", "H107": "Cl137 1.33", "Mo134": "O135 1.69, O136 1.71, O106 1.80, Cl138 2.29", "Cl137": "H107 1.33"}, "bader_charges_e": {"O106": -1.22, "H107": 0.4, "Mo134": 2.59, "Cl137": -0.45}, "gap_eV": {"r²SCAN+rVV10": 2.42, "HSE06-D3(BJ)": 3.42}, "dipole_e_Å": -0.22}, {"state": "the surface without what leaves", "energy_eV": -0.78, "lengths_Å": {"Mo134–O106": 1.8}, "height_of_its_Mo_above_the_undisturbed_layer's_highest_heavy_atom_Å": -1.0, "bonded_neighbours_Å": {"O106": "Al75 1.80, Mo134 1.80", "Mo134": "O135 1.69, O136 1.71, O106 1.80, Cl138 2.29"}, "bader_charges_e": {"O106": -1.23, "Mo134": 2.59}, "gap_eV": {"r²SCAN+rVV10": 1.93, "HSE06-D3(BJ)": 2.9}, "dipole_e_Å": -0.55}], "positions_Å": {"the reaction's top": "Al75 9.09 2.50 15.58; O106 9.94 2.65 17.21; H107 10.95 3.37 17.30; Mo134 9.19 3.34 18.82; O135 9.97 2.65 20.14; O136 7.64 2.66 18.79; Cl137 11.89 4.39 17.92; Cl138 8.79 5.54 19.18"}, "notes_on_the_results": {"doubts": ["Bonds that the equation doesn't show have changed in the reaction's top (H110–N126 formed), and its energy includes that.", "Bonds that the equation doesn't show have changed in the products on the surface (H110–N126 formed), and its energy includes that."]}}, {"sort": "an attack across the Si–O bond that anchors the inhibitor", "equation": "O–[C₅H₁₅N₂Si]* + MoO₂Cl₂ → O–MoO₂Cl* + [C₅H₁₅N₂Si]Cl"}], "rates": {"celsius": [250, 400, 550], "gas_pressure_Pa": 10, "log10_collisions_with_a_site_per_second": [4.2, 4.2, 4.1], "the_whole_molecule": {"vibrations": "estimated", "entropy_of_adsorption_J_per_mol_K_at_400_C_and_1_bar": -190, "desorption": {"log10_prefactor_per_second_at_400_C": 17.9, "arrhenius_activation_energy_eV_at_400_C": {"r²SCAN+rVV10": 1.49, "rev-vdW-DF2": 1.2, "optB88-vdW": 1.44, "HSE06-D3(BJ)": 1.51}, "log10_rate_constant_per_second": {"r²SCAN+rVV10": [3.5, 6.7, 8.7], "rev-vdW-DF2": [6.3, 8.9, 10.5], "optB88-vdW": [3.9, 7.1, 9.0], "HSE06-D3(BJ)": [3.3, 6.6, 8.6], "spread": [3.0, 2.3, 1.9]}}, "log10_share_of_sites_taken_if_it_did_not_react": {"r²SCAN+rVV10": [-0.1, -2.5, -4.6], "rev-vdW-DF2": [-2.1, -4.8, -6.4], "optB88-vdW": [-0.2, -2.9, -4.9], "HSE06-D3(BJ)": [-0.1, -2.4, -4.5], "spread": [2.0, 2.4, 1.9]}}, "reactions": [{"equation": "O–H* + MoO₂Cl₂ → O–MoO₂Cl* + HCl", "vibrations": "calculated and estimated", "over_its_transition_state_from_the_bound_molecule": {"log10_prefactor_per_second_at_400_C": 13.2, "arrhenius_activation_energy_eV_at_400_C": {"r²SCAN+rVV10": 0.55, "rev-vdW-DF2": 0.39, "optB88-vdW": 0.42, "HSE06-D3(BJ)": 0.48}, "log10_rate_constant_per_second": {"r²SCAN+rVV10": [7.9, 9.1, 9.8], "rev-vdW-DF2": [9.5, 10.3, 10.9], "optB88-vdW": [9.2, 10.0, 10.6], "HSE06-D3(BJ)": [8.6, 9.6, 10.3], "spread": [1.6, 1.2, 1.1]}}, "log10_reverse_rate_constant_per_second": {"r²SCAN+rVV10": [7.6, 8.8, 9.7], "rev-vdW-DF2": [7.3, 8.6, 9.5], "optB88-vdW": [7.1, 8.5, 9.3], "HSE06-D3(BJ)": [7.4, 8.7, 9.5], "spread": [0.5, 0.3, 0.4]}, "desorption_of_its_by_product": {"log10_prefactor_per_second_at_400_C": 15.6, "arrhenius_activation_energy_eV_at_400_C": {"r²SCAN+rVV10": 0.68, "rev-vdW-DF2": 0.67, "optB88-vdW": 0.78, "HSE06-D3(BJ)": 0.67}, "log10_rate_constant_per_second": {"r²SCAN+rVV10": [9.0, 10.5, 11.4], "rev-vdW-DF2": [9.1, 10.6, 11.5], "optB88-vdW": [8.1, 9.8, 10.9], "HSE06-D3(BJ)": [9.2, 10.6, 11.5], "spread": [1.1, 0.8, 0.6]}}, "log10_chance_that_a_colliding_molecule_reacts_before_it_leaves": {"r²SCAN+rVV10": [0.0, 0.0, 0.0], "rev-vdW-DF2": [0.0, 0.0, -0.2], "optB88-vdW": [0.0, 0.0, 0.0], "HSE06-D3(BJ)": [0.0, 0.0, 0.0], "spread": [0.0, 0.0, 0.2]}, "log10_rate_per_site_per_second_if_it_were_the_only_reaction": {"r²SCAN+rVV10": [4.2, 4.2, 4.1], "rev-vdW-DF2": [4.2, 4.1, 3.9], "optB88-vdW": [4.2, 4.2, 4.1], "HSE06-D3(BJ)": [4.2, 4.2, 4.1], "spread": [0.0, 0.1, 0.2]}}, {"equation": "O–[C₅H₁₅N₂Si]* + MoO₂Cl₂ → O–MoO₂Cl* + [C₅H₁₅N₂Si]Cl, where the inhibitor's group is in square brackets", "vibrations": "estimated", "over_its_transition_state_from_the_bound_molecule": {"log10_prefactor_per_second_at_400_C": 13.2, "log10_rate_constant_per_second": {"r²SCAN+rVV10": [2.0, 4.5, 6.1], "rev-vdW-DF2": [2.7, 5.0, 6.5], "optB88-vdW": [2.1, 4.6, 6.2], "HSE06-D3(BJ)": [2.0, 4.5, 6.1], "spread": [0.7, 0.5, 0.4]}}, "log10_rate_per_site_per_second_if_it_were_the_only_reaction": {"r²SCAN+rVV10": [1.9, 1.9, 1.5], "rev-vdW-DF2": [0.6, 0.3, 0.1], "optB88-vdW": [1.7, 1.7, 1.3], "HSE06-D3(BJ)": [1.9, 2.0, 1.5], "spread": [1.3, 1.7, 1.4]}}]}}, "run_times": ["annealing of the layer with the learned potential PET-MAD and D3(BJ), 2 runs (133 to 155 atoms): 346 to 802 s each on 16 vCPUs (Intel Xeon).", "search for the precursor's poses on the layer with the learned potential PET-MAD and D3(BJ), 2 runs (138 to 160 atoms): 622 to 689 s each on 16 vCPUs (Intel Xeon).", "search for the precursor's reaction in the layer with the learned potential PET-MAD and D3(BJ), 4 runs (138 to 160 atoms): 3,183 to 4,628 s each on 16 vCPUs (AMD EPYC, Intel Xeon).", "r²SCAN+rVV10 relaxation of a molecule in the DFT code, with the learned potential PET-MAD choosing the steps, 3 runs (2 to 24 atoms): 15 to 98 s each on 8 vCPUs (AMD EPYC).", "r²SCAN+rVV10 single point of a molecule in the DFT code, with a search for lower electronic states, 3 runs (2 to 24 atoms): 16 to 132 s each on 8 vCPUs (AMD EPYC, Intel Xeon).", "r²SCAN+rVV10 relaxation, with the learned potential PET-MAD choosing the steps, 17 runs (114 to 160 atoms): 30 to 152 s each on 16 vCPUs (AMD EPYC, Intel Xeon).", "anneals by molecular dynamics, and relaxations with a learned potential, and not DFT, 7 runs (138 to 160 atoms): 111 to 261 s each on one shared H100.", "r²SCAN+rVV10 single point, with a search for lower electronic states, 17 runs (114 to 160 atoms): 53 to 323 s each on 16 vCPUs (AMD EPYC, Intel Xeon).", "r²SCAN+rVV10 search for a saddle in the DFT code, with the learned potential PET-MAD choosing the steps, 6 runs (138 to 160 atoms): 103 to 530 s each on 16 vCPUs (AMD EPYC, Intel Xeon).", "rev-vdW-DF2 single point, with a search for lower electronic states, 4 runs (133 to 155 atoms): 39 to 153 s each on 16 vCPUs (AMD EPYC, Intel Xeon).", "optB88-vdW single point, with a search for lower electronic states, 4 runs (133 to 155 atoms): 58 to 107 s each on 16 vCPUs (AMD EPYC, Intel Xeon).", "HSE06-D3(BJ) single point, with a search for lower electronic states, 4 runs (133 to 155 atoms): 230 to 563 s each on 16 vCPUs (AMD EPYC, Intel Xeon).", "rev-vdW-DF2 single point of a molecule in the DFT code, with a search for lower electronic states, 3 runs (2 to 24 atoms): 15 to 119 s each on 8 vCPUs (AMD EPYC, Intel Xeon).", "optB88-vdW single point of a molecule in the DFT code, with a search for lower electronic states, 3 runs (2 to 24 atoms): 11 to 125 s each on 8 vCPUs (AMD EPYC, Intel Xeon).", "HSE06-D3(BJ) single point of a molecule in the DFT code, with a search for lower electronic states, 2 runs (2 to 5 atoms): 14 to 23 s each on 8 vCPUs (AMD EPYC).", "rev-vdW-DF2 single points on 6 structures in the DFT code, with a search for lower electronic states (160 atoms): 1,368 s on 16 vCPUs (Intel Xeon).", "optB88-vdW single points on 6 structures in the DFT code, with a search for lower electronic states (160 atoms): 1,416 s on 16 vCPUs (Intel Xeon).", "HSE06-D3(BJ) single points on 6 structures in the DFT code, with a search for lower electronic states (160 atoms): 1,399 s on 16 vCPUs (Intel Xeon).", "r²SCAN+rVV10 force constants by finite differences in the DFT code, 4 runs (133 to 160 atoms): 404 to 1,295 s each on 16 vCPUs (AMD EPYC, Intel Xeon).", "r²SCAN+rVV10 force constants by finite differences in the DFT code (5 atoms): 143 s on 8 vCPUs (AMD EPYC).", "HSE06-D3(BJ) single point of a molecule in the DFT code, with a search for lower electronic states (24 atoms): 67 s on 16 vCPUs (Intel Xeon).", "rev-vdW-DF2 single points on 7 structures in the DFT code, with a search for lower electronic states (138 atoms): 344 s on 16 vCPUs (Intel Xeon).", "optB88-vdW single points on 7 structures in the DFT code, with a search for lower electronic states (138 atoms): 443 s on 16 vCPUs (AMD EPYC).", "HSE06-D3(BJ) single points on 7 structures in the DFT code, with a search for lower electronic states (138 atoms): 1,219 s on 16 vCPUs (AMD EPYC)."]}